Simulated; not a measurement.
{"formula": "GdMg2Cu9", "space_group": "P6_3/mmc", "property": "Bader charges", "method": {"name": "r²SCAN, with Bader's analysis of the density", "program": "our DFT code", "known_error": "In our tests on over 100 crystals, our DFT code's and VASP's mean charges of an element differed by 0.01 e in the median, and by about 0.3 e at most, in perchlorates, where our DFT code's match a calculation with all the electrons."}, "notes": ["Sites are numbered by element in the order of the structure's list, and are given only where an element's atoms differ by 0.05 e or more.", "A Bader charge is not an oxidation state: in a salt it's usually smaller, and in an alloy it also counts how the atoms share the space.", "Our own script averages the atoms' charges, and gives any maximum of the density on a bond between two like atoms of a non-metal or metalloid to those atoms.", "Electrons between the atoms, as in an electride, count as an atom's unless the density has a maximum there.", "The remaining notes are on the crystal's structure and ground state.", "r²SCAN can choose the wrong magnetic order in a metal."], "caution": "The crystal's structure or ground state is in some doubt; see the notes after the results.", "values": {"mean_charges_e": {"Gd": 1.55, "Mg": 1.55, "Cu": -0.52}, "charges_of_unlike_sites_e": {"Cu1": -0.74, "Cu2": -0.33, "Cu3": -0.33, "Cu4": -0.54}, "mean_basin_volumes_Å3": {"Gd": 16.9, "Mg": 6.3, "Cu": 15.8}}, "structure": {"cell": {"a": 4.976, "c": 16.021}, "sites": [["Gd", "2c", "1/3", "2/3", 0.25], ["Mg", "4f", "1/3", "2/3", 0.0319], ["Cu", "2a", 0, 0, 0], ["Cu", "2b", 0, 0, 0.25], ["Cu", "2d", "1/3", "2/3", 0.75], ["Cu", "12k", 0.1678, 0.3356, 0.6232]], "relaxed_in": "r²SCAN", "starting_structure": "a calculated one from the Open Quantum Materials Database"}, "ground_state": {"method": "r²SCAN", "program": "our DFT code", "energy_above_hull_meV_per_atom": 0, "magnetic_order": "antiferromagnetic", "kind_of_order_is_decided_in_this_method": false}, "notes_on_the_results": {"notes": ["The remaining notes are on the crystal's structure and ground state.", "The magnetic order is undecided, since the lowest states are too close to rank with confidence."]}, "run_times": {"this_property": ["Our DFT code, r²SCAN single point with Bader charges (48 atoms, 200 k-points, spin-polarised): 41 min on 16 vCPUs (AMD EPYC)."]}}